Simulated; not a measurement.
{"material": "Pm-3m FeNi₃(111) on Fddd TiGe₂(001)", "family": "joints between two conductors", "design": {"substrate": "TiGe2", "film": "FeNi3", "fit": 1}, "method": "One abrupt interface between two stoichiometric slabs in vacuum, at 0 K, with the film strained to the substrate. Indices are on the axes of each space group's standard setting. Each crystal was relaxed beforehand in r²SCAN+rVV10 in VASP. The learned potential PET-MAD ranked its faces and endings, and with D3 chose the arrangement, and but for magnetic metals and some other magnets set the film's thinning and inner displacements and each slab's far face, which DFT holds as they are. r²SCAN+rVV10 in our DFT code (PAW, 480 eV, dipole correction) relaxed up to 6 Å on each side of the interface, and the same atoms of each slab alone, for up to three pairs of endings. The values are those of the pair with the highest work of separation less the cost of its two cuts, which is the potential's less what the bare slabs gain in DFT.", "check_against_measurements": {"summary": "The works were compared with published values for 30 pairs. The 6 pairs of solid elements, whose values rest on estimated surface energies, were 0.27 J/m² off (root mean square), but the 24 of a metal on a carbide, nitride or boride, mostly measured as liquid drops and then raised by 28% (the median by which the solid metals' calculated surface energies exceed their liquids' measured surface tensions), were 1.3 J/m² too high on average, and their differences hardly beat predicting none (1.15 against 1.26 J/m²). The work functions of 41 faces, nearly all of elements, were 0.31 eV off, and 0.11 eV too low on average. Works between other compounds, and the distance, are unchecked. About a fifth of the library was added after this comparison: most of its magnets, ordered alloys and semimetals, every crystal of over 24 atoms, and those with Pr, Nd or a noble gas.", "properties": {"work of separation": {"bar": "missed, with an error in a change of 1.18 J/m², against a bar of 0.45 and 1.44 for predicting no change", "least_change_taken_as_resolved": "1.45 J/m²"}, "contact potential": {"bar": "missed, with an error in a change of 0.41 eV, against a bar of 0.30 and 0.82 for predicting no change", "least_change_taken_as_resolved": "0.45 eV"}}}, "warnings": ["Nothing tests how far the two crystals would react in time, or whether this interface could be grown. Other faces, endings or oxygen contents can give very different values."], "substrate": {"formula": "TiGe2", "space_group": "Fddd", "lattice_lengths_A": [5.016, 8.589, 8.74], "face": "(001)", "cells_in_the_ending": 1, "outer_planes_before_relaxing": "TiGe₂, TiGe₂ at 2.2 Å", "on_the_relaxed_bare_face": "each element's outermost atom lies at a depth of 0.0 Å for Ge and 0.2 Å for Ti", "bare_work_function_eV": 3.9}, "film": {"formula": "FeNi3", "space_group": "Pm-3m", "lattice_lengths_A": [3.505, 3.505, 3.505], "face": "(111)", "cells_in_the_ending": 1, "outer_planes_before_relaxing": "FeNi₃, FeNi₃ at 2.0 Å", "on_the_relaxed_bare_face": "each element's outermost atom lies at a depth of 0.0 Å for Fe and 0.0 Å for Ni", "note": "The lattice lengths are the unstrained crystal's, and the bare levels the strained film's.", "bare_work_function_eV": 5.13}, "fit": "1 cell of FeNi₃(111) on 1 of TiGe₂(001), with [1-10] along [110], in 21.5 Å² and 42 atoms; the film is strained by +1.2% and +0.1% in the plane and −0.7% along its normal", "values": {"work_of_separation_J_per_m2": 3.93, "shortest_distance_across_A": 2.3, "contact_potential_eV": 1.23}, "standard_errors": {}, "definitions": {"work_of_separation_J_per_m2": "The energy to part the interface into two relaxed slabs, with the film still strained.", "shortest_distance_across_A": "The shortest distance between an atom of the substrate and one of the film.", "contact_potential_eV": "The film's work function less the substrate's, on the bare faces that join."}, "search": ["the learned potential PET-MAD, with D3's dispersion, relaxed 32 placings, and has a work of separation of 4.26 J/m² for this one", "TiGe₂ ends, before relaxing and in one cell of its face, in TiGe₂, TiGe₂ at 2.2 Å", "FeNi₃ ends, before relaxing and in one cell of its face, in FeNi₃, FeNi₃ at 2.0 Å", "the potential has no spin, and was given Cr in place of Fe", "in the search, ferromagnetic FeNi₃ kept its bulk's structure throughout"], "other_endings": [], "bonding": "shortest distance across 2.30 Å (Ni–Ti, the film's atom first); contacts within 1.17 times their covalent radii and 0.7 Å of both atoms' shortest: Ni–Ti 4.6 per nm² at 2.30 Å, Ni–Ge 18.6 per nm² at 2.40–2.53 Å, Fe–Ge 9.3 per nm² at 2.49–2.56 Å", "structure": {"cell_A": [[4.973, 0.0, 0.0], [2.444, 4.331, 0.0], [0.0, 0.0, 38.4]], "symbols": "Ti Ge Ge Ti Ge Ge Ti Ge Ge Ti Ge Ge Ti Ge Ge Ti Ge Ge Fe Ni Ni Ni Fe Ni Ni Ni Fe Ni Ni Ni Fe Ni Ni Ni Fe Ni Ni Ni Fe Ni Ni Ni", "substrate_atoms": 18, "positions_from_the_learned_potential_A": [[2.44, 4.33, 7.84], [2.48, 1.59, 7.67], [4.94, 2.74, 7.68], [4.93, 4.33, 9.86], [2.51, 2.89, 9.92], [4.91, 1.43, 9.92], [3.71, 2.17, 12.07], [6.15, 3.6, 12.05], [1.26, 0.73, 12.05], [6.19, 2.17, 14.21], [3.74, 0.71, 14.22], [3.68, 3.61, 14.24], [7.41, 4.33, 16.42], [2.47, 1.46, 16.36], [4.94, 2.85, 16.4], [2.46, 0.05, 18.48], [2.44, 2.85, 18.66], [4.95, 1.36, 18.68], [6.19, 3.44, 30.73], [2.48, 1.27, 30.73], [4.96, 1.27, 30.73], [3.7, 3.44, 30.73], [1.24, 0.55, 28.72], [4.95, 2.72, 28.72], [2.46, 2.72, 28.72], [3.73, 0.55, 28.72], [3.71, 1.99, 26.71], [2.45, 4.16, 26.71], [4.94, 4.16, 26.71], [1.23, 1.99, 26.71], [6.19, 3.44, 24.7], [2.48, 1.27, 24.7], [4.96, 1.27, 24.7], [3.7, 3.44, 24.7], [1.24, 0.55, 22.69], [4.95, 2.72, 22.69], [2.46, 2.72, 22.69], [3.73, 0.55, 22.69], [3.71, 1.99, 20.68], [2.45, 4.16, 20.68], [4.94, 4.16, 20.68], [1.23, 1.99, 20.68]], "relaxed_positions_A": [[2.44, 4.33, 7.84], [2.48, 1.59, 7.67], [4.94, 2.74, 7.68], [4.93, 4.33, 9.86], [2.51, 2.89, 9.92], [4.91, 1.43, 9.92], [3.71, 2.17, 12.07], [6.15, 3.6, 12.05], [1.26, 0.73, 12.05], [6.19, 2.16, 14.23], [3.72, 0.7, 14.23], [3.69, 3.61, 14.23], [7.41, 4.31, 16.41], [2.46, 1.43, 16.4], [4.93, 2.86, 16.42], [2.45, 0.0, 18.58], [2.44, 2.86, 18.63], [4.94, 1.35, 18.63], [6.21, 3.45, 30.76], [2.5, 1.28, 30.76], [4.99, 1.28, 30.76], [3.72, 3.45, 30.76], [1.26, 0.56, 28.75], [4.97, 2.73, 28.75], [2.49, 2.73, 28.75], [3.75, 0.56, 28.75], [3.74, 2.01, 26.74], [2.47, 4.17, 26.74], [4.96, 4.17, 26.74], [1.25, 2.01, 26.74], [6.2, 3.44, 24.73], [2.49, 1.28, 24.73], [4.98, 1.28, 24.75], [3.71, 3.44, 24.72], [1.22, 0.58, 22.71], [4.96, 2.7, 22.73], [2.46, 2.72, 22.68], [3.75, 0.56, 22.75], [3.7, 2.02, 20.69], [2.44, 4.2, 20.67], [4.95, 4.17, 20.87], [1.23, 2.02, 20.57]], "largest_force_eV_per_A": 0.05}, "run_times": ["structure search with the learned potential PET-MAD and D3 (42 atoms): 148 s on 16 vCPUs (AMD EPYC).", "r²SCAN+rVV10 relaxation of a slab in our DFT code, 3 runs (18 to 42 atoms): 27 to 270 s each on 16 vCPUs (AMD EPYC, Intel Xeon).", "r²SCAN+rVV10 single point of a slab in our DFT code, 3 runs (18 to 42 atoms): 22 to 349 s each on 16 vCPUs (AMD EPYC, Intel Xeon)."]}